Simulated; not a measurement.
{"step": "NiCl2* → NiCl* + Cl*", "covered_by": "Cl*, 6 in the cell, or 5.7 a nm²", "face": "δ-Ni₂Si(100)", "about": "Part of a network of reactions for the thermal atomic layer deposition of Ni2Si on itself. The slab was cut from the crystal at rev-vdW-DF2's lattice (a = 5.016, b = 3.715, c = 7.040 Å), and is 6.9 Å thick, with its lowest 44% of atoms held and Ni outermost. In rev-vdW-DF2 it had the lowest surface energy, by only 1 to 3%, of 57 endings of 9 low-index faces that aren't polar, each in its smallest cell, at chemical potentials midway between those of the film's equilibria with its two neighbouring solids. In rev-vdW-DF2's tests of this slab with Cl, CO and an adatom, a finer k-mesh than the energies' moved an energy of adsorption by up to 0.007 eV (0.5%), a wider cell (where the site was the same) by 0.009 eV (0.7%), and more held layers by 0.07 eV (5.0%), where the percentages are of those energies' mean size. The film is taken to be this form of the crystal, though it may grow in another, or be amorphous.", "method": "Plane-wave PAW DFT in our DFT code. rev-vdW-DF2 made the structures and vibrations, from starts that learned potentials proposed, and r²SCAN+rVV10, optB88-vdW and RPBE are single points on those structures. optB88-vdW is close kin to rev-vdW-DF2, so their agreement shows little. RPBE has no dispersion, so it binds large fragments too weakly, to the slab and to each other. A star marks what is adsorbed. Energies are electronic, with no zero-point energy unless they say so. PET-MAD ran with D3 dispersion. The slab is Ni48Si24, with its lowest 32 atoms held, in a cell of 1.05 nm² by 22.5 Å, with a dipole correction. Its k-mesh is 2×2 shifted for structures and 3×3 for energies, which are extrapolated from a Gaussian smearing of 0.2 eV. Each energy had a search for lower electronic states. rev-vdW-DF2's also tested for a magnet, and the other methods have spin only where it found one. In a bond or a structure the slab's atoms are marked (s) and the layer's (l), and z is from the slab's highest atom under the layer alone. Atoms count as bonded within 1.22 times the sum of their covalent radii plus 0.1 Å, and hollows of different stacking aren't told apart. Wavenumbers are with the slab held still, so by the reduced mass the stretch of a bond to one of its atoms is too low, by up to about half where that atom is much the lighter. The layer is held still too, so the stretch of a heavy atom's bond to one of its light atoms can be several times too low. The layer's copies are spectators, and whatever the equation names is added to them. Every structure has that same count, which stay whole on the slab but are arranged anew, and its energy is taken against the layer alone, as its own search arranged it, which needn't be the lowest way. What is added can squeeze the spectators into the rest of a small cell, which can cost more than on a wide face at this coverage. Only a metal atom that is added, bare or in a complex, may bond to spectators, and not if one of its ligands is their like. Any other bond to one counts as another species, and so as another step. Whether such a layer would form, or last at a process's temperature, isn't tested here. Each reactant and product is at its lowest found, in a cell of its own with the whole layer. But NiCl2* was sought by landing the free molecule, so a lower form may lie behind a barrier. A path may pass through such a form, and the values still count from the given one.", "the_layer_alone_in_rev-vdW-DF2": {"copies_by_their_bonds": {"Cl to 2 Ni": 4, "Cl to 1 Ni and 1 Si": 2}}, "search": "The learned potential PET-MAD began 36 scans and 80 guesses with the bonds half made, tried tops in 112 further arrangements of the spectators, and refined the lowest. DFT tried 2 of its lowest paths, and a lower one may exist. Moves between sites, of the spectators too, are taken to be faster than the step.", "known_errors": ["Against 15 barriers of small molecules on Ru, Rh, Ir and NiAl, derived from measurements (three are those of functionals that match molecular beams, one of them RPBE), the mean absolute error was 0.41 eV (46% of the mean size) in rev-vdW-DF2, 0.50 (55%) in r²SCAN+rVV10, 0.35 (39%) in optB88-vdW and 0.16 (18%) in RPBE. On average rev-vdW-DF2 put the 7 from the gas 0.56 eV (77%) too low, the 5 splittings on the surface 0.29 eV (31%) too low and the 3 recombinations 0.28 eV (22%) too high. In rev-vdW-DF2, 29 differences between them of over 0.2 eV (0.87 on average) were 58% off, and 86% had the right sign. So rev-vdW-DF2 missed our pass mark (0.2 eV and 25%, with differences under 50% off and 85% right in sign). RPBE met it. Trends between faces are barely tested. No measured case had a halogen, a precursor or a large ligand, or was on Mo or a silicide.", "In all 26 whole reactions that were checked against tabulated enthalpies (of metal halides, carbonyls and RuO₄), all four methods put the way from the gaseous precursor to the film too far uphill, by a mean 1.6 to 1.9 eV a molecule (47% to 57% of the mean size). Their spread doesn't show this error, and how it's shared among the steps is unknown.", "That check is of clean faces. Among spectators only two values were checked, water's binding among O on Ru and CO's barrier to burning among O on Rh (with 0.44 of a layer, against the measured 0.5), and the mean absolute error was 0.18 eV (20% of the mean size) in rev-vdW-DF2, 0.33 (37%) in r²SCAN+rVV10, 0.18 (21%) in optB88-vdW and 0.27 (30%) in RPBE. These are too few for a pass.", "A lower arrangement may exist. A fragment that is no step's reactant has seldom had such a start.", "Of 161 random states and tops on covered faces, a search twice as long from another seed found one lower by over 0.1 eV for 29 (18%), by 1.12 eV at most, and only a higher one for 25. It found one for 1 of the 2 that had none.", "In 14 random cases with no spin in the narrower cells, VASP's r²SCAN+rVV10 gave the saddles' heights over their two ends within 0.008 eV of this program's on average (1.0% of their mean size), and 0.04 eV at worst."], "outcome": "The top is a saddle that was converged on DFT's forces, with a negative curvature along its mode. DFT relaxations from its two sides gave the structures before and after it. Those could stop at 0.05 eV/Å, so either may be a shelf and no true minimum.", "top_above_the_reactants_eV": {"covered": {"rev-vdW-DF2": 0.72, "r²SCAN+rVV10": 0.76, "optB88-vdW": 0.68, "RPBE": 0.8, "range": "0.12 eV, 16% of their mean size (0.08 eV without RPBE)"}, "clean": {"rev-vdW-DF2": 0.22, "r²SCAN+rVV10": 0.22, "optB88-vdW": 0.24, "RPBE": 0.22}}, "top_above_the_free_molecule_eV": {"covered": {"rev-vdW-DF2": -2.58, "r²SCAN+rVV10": -2.43, "optB88-vdW": -2.5, "RPBE": -0.96, "range": "1.62 eV, 77% of their mean size (0.15 eV without RPBE)", "signs": "agree"}, "clean": {"rev-vdW-DF2": -3.67, "r²SCAN+rVV10": -3.47, "optB88-vdW": -3.55, "RPBE": -2.52}}, "top_above_the_products_eV": {"covered": {"rev-vdW-DF2": 0.82, "r²SCAN+rVV10": 0.87, "optB88-vdW": 0.79, "RPBE": 0.97, "range": "0.18 eV, 21% of their mean size (0.08 eV without RPBE)"}, "clean": {"rev-vdW-DF2": 0.4, "r²SCAN+rVV10": 0.47, "optB88-vdW": 0.37, "RPBE": 0.34}}, "reaction_energy_eV": {"covered": {"rev-vdW-DF2": -0.1, "r²SCAN+rVV10": -0.11, "optB88-vdW": -0.11, "RPBE": -0.18, "range": "0.08 eV, 64% of their mean size (0.01 eV without RPBE)", "signs": "agree"}, "clean": {"rev-vdW-DF2": -0.18, "r²SCAN+rVV10": -0.25, "optB88-vdW": -0.13, "RPBE": -0.12}}, "rise_of_the_top_from_the_clean_face_eV": {"rev-vdW-DF2": 1.09, "r²SCAN+rVV10": 1.04, "optB88-vdW": 1.04, "RPBE": 1.56, "range": "0.52 eV, 44% of their mean size (0.05 eV without RPBE)", "signs": "agree"}, "entrance": "PET-MAD pressed the molecule through the layer onto the slab and lifted it off in several ways, and DFT relaxed only the highest point of the lowest one or two, with the height of its centre held and springs that keep its bonds from stretching far, which can raise it. A point whose layer then moved by over 0.8 Å is passed over, so the easiest way in may be lower. It lay 2.2 Å from the slab, and at -1.08 eV against the free molecule in rev-vdW-DF2. So no clear barrier over the gas was seen, but the potential may hide one further in. The layer moved by up to 0.3 Å in that relaxation, so a point further in may lie higher.", "rates": {"about": "By transition-state theory, at kT/h over the highest in free energy of the top and the two sides, with no tunnelling, diffusion or count of equivalent paths. Where two fragments meet, a constant is per site, and is to be multiplied by both coverages. The adsorbate's atoms vibrate harmonically on a rigid slab, with imaginary modes and those under 50 cm⁻¹ raised to that, which understates the entropy of what is loosely bound. They leave out the layer's own vibrations and the entropy of its arrangements.", "°C": [200, 300, 400], "forward": {"rev-vdW-DF2_zero_point_change_to_the_top_eV": -0.01, "rev-vdW-DF2_prefactor_over_the_top_at_300_°C_per_s": "3.1e+12", "log10_rate_constant_per_s": {"rev-vdW-DF2": [4.8, 6.2, 7.1], "r²SCAN+rVV10": [4.4, 5.9, 6.8], "optB88-vdW": [5.3, 6.6, 7.4], "RPBE": [4.0, 5.5, 6.6], "range": [1.3, 1.1, 0.8], "range_without_RPBE": [0.9, 0.7, 0.6]}}, "backward": {"rev-vdW-DF2_zero_point_change_to_the_top_eV": -0.01, "rev-vdW-DF2_prefactor_over_the_top_at_300_°C_per_s": "2.3e+12", "log10_rate_constant_per_s": {"rev-vdW-DF2": [3.7, 5.2, 6.3], "r²SCAN+rVV10": [3.1, 4.7, 5.9], "optB88-vdW": [4.0, 5.5, 6.5], "RPBE": [2.0, 3.8, 5.1], "range": [2.0, 1.7, 1.4], "range_without_RPBE": [0.9, 0.8, 0.6]}}, "from_the_gas": {"about": "Of an ideal gas that is trapped at every collision, and then either leaves or takes this step, on 15 sites a nm². It assumes a free way to where the path begins, which may be a ready hole in the layer, so the real chance may be orders of magnitude lower.", "collisions_per_site_and_s_at_10_Pa": [7100.0, 6400.0, 5900.0], "log10_chance_per_collision_if_the_way_in_is_free": {"rev-vdW-DF2": [0.0, 0.0, 0.0], "r²SCAN+rVV10": [0.0, 0.0, 0.0], "optB88-vdW": [0.0, 0.0, 0.0], "RPBE": [0.0, 0.0, 0.0], "range": [0.0, 0.0, 0.0], "range_without_RPBE": [0.0, 0.0, 0.0]}}}, "in_rev-vdW-DF2": {"apart": {"NiCl2*": "Ni to 2 Ni and 2 Si; Cl to 1 Ni and 1 Si (×2)", "NiCl*": "Ni to 4 Ni and 2 Si; Cl to 1 Ni", "Cl*": "Cl to 2 Ni"}, "along_the_path": {"before": {"eV_against_the_top_on_the_structures_mesh": -0.74, "parting_Ni1–Cl3_Å": 2.34, "bonded": "Ni to 2 Ni and 2 Si; Cl to 1 Ni and 1 Si (×2)"}, "top": {"eV_against_the_top_on_the_structures_mesh": 0.0, "parting_Ni1–Cl3_Å": 3.91, "bonded": "Ni to 4 Ni and 2 Si; Cl to 1 Ni; Cl to 2 Ni"}, "after": {"eV_against_the_top_on_the_structures_mesh": -0.01, "parting_Ni1–Cl3_Å": 4.03, "bonded": "Ni to 4 Ni and 2 Si; Cl to 1 Ni; Cl to 2 Ni"}}, "at_the_top": {"bonds_to_the_slab_Å": {"Ni1–Si(s)": [2.3, 2.31], "Ni1–Ni(s)": [2.49, 2.59, 2.62, 2.64], "Cl2–Ni(s)": [2.33], "Cl3–Ni(s)": [2.19, 2.59]}, "own_bonds_Å": {"Ni1–Cl2": 2.22}, "bader_charge_e": -0.74, "bader_charges_e": {"Ni1": 0.14, "Cl2": -0.44, "Cl3": -0.44}, "work_function_eV": {"the_layer_alone": 5.86, "with_it": 6.01}, "wavenumbers_cm-1": "42 64 110 125 155 176 181 269 295", "to_the_nearest_spectators_Å": ["Cl3–Cl(l) 3.17", "Ni1–Cl(l) 3.18", "Ni1–Cl(l) 3.24"], "structure_Å": "Ni1 0.00 0.00 0.34; Cl2 1.65 0.39 1.77; Cl3 -1.06 3.56 1.56; Ni(s) -0.52 -0.49 -2.04; Ni(s) 1.21 1.36 -1.50; Si(s) -0.96 1.76 -0.81; Si(s) 1.76 -0.83 -0.87; Ni(s) -2.48 0.08 -0.50; Ni(s) 0.14 -2.48 -0.57; Ni(s) 3.15 0.85 0.06; Ni(s) -1.77 5.63 0.17; Ni(s) 0.48 3.48 0.00; Cl(l) -3.83 5.07 1.29; Cl(l) -2.87 -0.55 1.60; Cl(l) -0.29 -2.99 1.54"}}, "doubts": ["Some of these results are doubtful; see the notes after them."], "notes_on_the_results": {"doubts": ["In rev-vdW-DF2 3 of 5 starts of NiCl2* didn't stay as they were. The lowest of those became NiCl* + Cl*, 0.00 eV below the given state, which may be short-lived.", "On PET-MAD 8 of 56 starts of NiCl2* broke up, so it may split where it reaches the slab, as most of those starts put it in a ready hole in the layer. Its state is only the lowest that stayed whole.", "In rev-vdW-DF2 1 of 3 starts of NiCl* didn't stay as they were. The lowest of those bonded to a spectator, or changed or pushed off one, 0.09 eV above the given state.", "On a rigid slab the saddle has no imaginary mode, so its lowest one is left out of the rates."]}, "run_times": ["a search for a fragment's layers with the learned potential PET-MAD (86 atoms): 2,637 s on 16 vCPUs (AMD EPYC).", "anneals by molecular dynamics, and relaxations with a learned potential, and not DFT (78 atoms): 63 s on one shared H100.", "relaxations with a learned potential, and not DFT (78 atoms): 1 s on one shared H100.", "rev-vdW-DF2 relaxation of a slab in our DFT code, 5 runs (78 atoms): 54 to 76 s each on 16 vCPUs (AMD EPYC).", "rev-vdW-DF2 single point on a slab in our DFT code, with a search for lower electronic states, 3 runs (78 to 81 atoms): 32 to 336 s each on 16 vCPUs (AMD EPYC, Intel Xeon).", "a search for a fragment's poses with the learned potential PET-MAD (75 atoms): 474 s on 16 vCPUs (AMD EPYC).", "a search for a step's saddles with the learned potential PET-MAD, 2 runs (75 to 81 atoms): 386 to 1,403 s each on 16 vCPUs (AMD EPYC).", "a search for a fragment's poses among spectators with the learned potential PET-MAD (81 atoms): 489 s on 16 vCPUs (Intel Xeon).", "rev-vdW-DF2 search for a saddle and its ends in our DFT code, with the learned potential PET-MAD choosing the steps (81 atoms): 926 s on 16 vCPUs (Intel Xeon).", "r²SCAN+rVV10 single point on a slab in our DFT code, with a search for lower electronic states, 2 runs (78 to 81 atoms): 125 to 183 s each on 16 vCPUs (AMD EPYC).", "optB88-vdW single point on a slab in our DFT code, with a search for lower electronic states, 2 runs (78 to 81 atoms): 41 to 57 s each on 16 vCPUs (AMD EPYC, Intel Xeon).", "RPBE single point on a slab in our DFT code, with a search for lower electronic states, 2 runs (78 to 81 atoms): 50 to 54 s each on 16 vCPUs (AMD EPYC, Intel Xeon).", "rev-vdW-DF2 force constants of an adsorbate by finite differences in our DFT code (81 atoms): 253 s on 16 vCPUs (AMD EPYC)."]}